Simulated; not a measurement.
{"formula": "Cs3Nb2I9", "space_group": "P6_3/mmc", "property": "electric field gradients and quadrupole couplings", "method": {"name": "r²SCAN+rVV10", "program": "dft", "known_error": "In our tests on 74 crystals, none a known magnet or with a U, 83 quadrupole couplings lay typically 10% from the measured ones, but small ones can be far off, and in four salts with nearly degenerate d orbitals Fe's Mössbauer splittings were mostly 1.6 to 3 times too large."}, "notes": ["The gradients are for atoms at rest. Vzz is the tensor's principal value of largest size. A coupling is the size of eQVzz/h, for the isotope's tabulated quadrupole moment Q (Stone, IAEA, INDC(NDS)-0833, 2021). A site's number counts its element's sites in the structure's order.", "Spin–orbit coupling is left out, which can move the gradients at and beside I. In our tests it moved some heavy elements' by next to nothing, and Bi's in Bi₂Se₃ by over half.", "The gradients are those of the magnetic state, whose order, uneven filling of the orbitals or slight distortion can give a site a gradient or an asymmetry that the structure's symmetry forbids. Where it makes a site's atoms differ, the largest is given. An NQR line leaves out the hyperfine field of that order, which would split it.", "The remaining notes are on the crystal's structure and ground state.", "Without a U, the gap in r²SCAN+rVV10 of a compound with moments on an open d shell can be several times too narrow.", "r²SCAN+rVV10 can choose the wrong magnetic order, or give one to a crystal that really has none."], "caution": "Some of these results are doubtful; see the notes after them.", "structure": {"cell": {"a": 8.249, "c": 19.347}, "sites": [["Cs", "2b", 0, 0, 0.25], ["Cs", "4f", "1/3", "2/3", 0.0713], ["Nb", "4f", "1/3", "2/3", 0.6784], ["I", "6h", 0.492, 0.984, 0.25], ["I", "12k", 0.1716, 0.3432, 0.5919]], "relaxed_in": "r²SCAN+rVV10", "starting_structure": "a calculated one from the Materials Project"}, "values": {"sites": {"Cs1": {"Vzz_1e21_V_per_m2": -4.56, "asymmetry": 0.0, "isotope": "133Cs", "quadrupole_coupling_size_MHz": 0.379, "highest_NQR_line_MHz": 0.081}, "Cs2": {"Vzz_1e21_V_per_m2": 1.21, "asymmetry": 0.06, "isotope": "133Cs", "quadrupole_coupling_size_MHz": 0.1, "highest_NQR_line_MHz": 0.021}, "Nb": {"Vzz_1e21_V_per_m2": -9.7, "asymmetry": 0.02, "isotope": "93Nb", "quadrupole_coupling_size_MHz": 75.0, "highest_NQR_line_MHz": 12.5}, "I1": {"Vzz_1e21_V_per_m2": 26.7, "asymmetry": 0.89, "Vzz_axis": "at right angles to c", "isotope": "127I", "quadrupole_coupling_size_MHz": 445, "highest_NQR_line_MHz": 120}, "I2": {"Vzz_1e21_V_per_m2": 29.3, "asymmetry": 0.01, "Vzz_axis": "towards a neighbouring Nb", "isotope": "127I", "quadrupole_coupling_size_MHz": 487, "highest_NQR_line_MHz": 146}}}, "ground_state": {"method": "r²SCAN+rVV10", "program": "dft", "energy_above_hull_meV_per_atom": 0, "magnetic_order": "antiferromagnetic"}, "notes_on_the_results": {"notes": ["By Löwdin's projections, I1's p orbital along the axis of Vzz holds 1.62 electrons, and the two across it 1.77 each on average; I2's p orbital along the axis of Vzz holds 1.64 electrons, and the two across it 1.82 each on average. These counts move charge from anions to cations, so they compare only between sites with like neighbours, and to about 0.03 electron. In our tests an imbalance of under 0.2 electron followed the gradient poorly.", "Where the asymmetry is near 1, Vzz's sign and axis say little."]}, "run_times": {"this_property": ["r²SCAN+rVV10 single point with electric field gradients (56 atoms, 36 k-points, spin-polarised): 3.7 min on 32 vCPUs (AMD EPYC).", "r²SCAN+rVV10 single point (56 atoms, 36 k-points, spin-polarised): 5.6 min on 32 vCPUs (AMD EPYC).", "Together these used 5.0 vCPU-hours."]}}